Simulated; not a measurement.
{"formula": "NiBi", "space_group": "Cmcm", "property": "dilute substitutional solute", "of": {"solute": "Sn"}, "method": {"name": "r²SCAN supercell, relaxed in a fixed cell and corrected for its strain", "program": "dft", "known_error": "In pure non-magnetic metals, plain r²SCAN missed 22 measured heats of solution by 0.13 eV on average and up to 0.5, 32 changes of volume by 0.6 Å³ and up to 3.8, with transition metals' the worst, and 18 bindings with a vacancy by 0.07 eV and up to 0.2, and all three heats at saturation were 0.3 to 0.7 eV too high; no compound was checked."}, "notes": ["One atom of Sn took the place of one of Bi or Ni in a supercell of 48 atoms that repeats every 10.0 Å, and the atoms were relaxed in the fixed cell. Each of two unlike sites was calculated.", "The values leave out spin–orbit coupling."], "caution": "The crystal's structure or ground state is in some doubt; see the notes after the results.", "values": {"replaces": "Bi", "heat_of_solution_from_its_element_eV": -0.37, "chemical_potential_of_the_replaced_atom_for_that_heat_from_its_element_eV": 0.0, "heat_of_solution_at_saturation_eV": 0.17, "change_of_volume_Å3_per_solute_atom": -4.5}, "structure": {"cell": {"a": 3.721, "b": 10, "c": 4.016}, "sites": [["Ni", "4c", 0, 0.0758, 0.25], ["Bi", "4c", 0, 0.3611, 0.25]], "relaxed_in": "r²SCAN", "starting_structure": "a calculated one from the Materials Cloud three-dimensional crystals database, as copied in the data set Massive Atomic Diversity"}, "ground_state": {"method": "r²SCAN", "program": "dft", "energy_above_hull_meV_per_atom": 139, "magnetic_order": "none"}, "notes_on_the_results": {"notes": ["Its heat of solution on Bi is −0.37 eV, counted from grey Sn (space group Fd-3m), so dissolving it gives off heat. By these energies the host lies above a mixture of other phases, and so can't grow in equilibrium. The conditions that those would set stand in for its growth, with a chemical potential, counted from the element at 0 K, of 0.00 eV for Bi. The heat would be 1.01 eV on Ni. At saturation the heat on Bi is 0.17 eV, with chemical potentials, counted from the elements at 0 K, of −0.54 eV for Sn and 0.00 eV for Bi, in equilibrium with elemental Bi, elemental Ni and solid Ni₃Sn₂ from the Materials Project. The higher the heat at saturation, the less dissolves. The host lies 139 meV per atom above its competing phases of other formulas, and is taken as level with them for the chemical potentials, which is a convention: setting them by the host and some of those phases could move a heat by many times that much. r²SCAN puts grey tin about 0.1 eV too low beside the metal, which raises a heat that is counted from it.", "With the Sn on Bi, relaxing moves the nearest atoms: 7 Ni by 0.09 Å inwards on average. The Sn stays on the site, and as nearest neighbours has 7 Ni at 2.71 to 2.78 Å. By the cell's stress and the host's bulk modulus, each atom of Sn would shrink the crystal by 4.5 Å³, or 24% of a mean atom's volume. This state has no moments, and no run started with one on the solute.", "On Ni the Sn would change the volume by +23.0 Å³, and has 2 Ni at 2.52 Å and 7 Bi at 3.03 to 3.07 Å.", "No site between the atoms was calculated. Each cell was relaxed again after the Sn had been pushed 0.3 Å off its place, so that no symmetry could hold it. That gained no more than 0.02 eV. A lower form may still have been missed. Zero-point motion and the entropy of vibrations are left out.", "The remaining notes are on the crystal's structure and ground state.", "Another structure of this formula, one from the Materials Project in space group P6_3/mmc, lies 115 meV per atom below the crystal."]}, "run_times": {"this_property": ["Choice of a supercell: 3 s on 16 vCPUs (Intel Xeon).", "r²SCAN single point, 3 runs (4 atoms, 2,304 k-points): 29 to 30 s each on 4 vCPUs (Intel Xeon), summing to 88 s.", "r²SCAN single point, 4 runs (48 atoms): from 90 s (3×3×3 k-mesh, spin-polarised) to 3.6 min (192 k-points) on 16 vCPUs (Intel Xeon), summing to 9.4 min.", "r²SCAN relaxation in a fixed cell, 6 runs (48 atoms, 3×3×3 k-mesh): from 36 s (4 steps) to 2.4 min (5 steps) on 16 vCPUs, summing to 8.1 min.", "Together these used 4.8 vCPU-hours.", "Its runs, timed or not, include those on the perfect crystal, but not any shared ones behind its elements' energies and its competing phases."]}}